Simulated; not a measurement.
{"formula": "NiAsSe", "space_group": "P2_1/c", "property": "relaxed structure and formation energy", "method": {"name": "r²SCAN", "program": "dft", "known_error": "On magnetic metals in our tests, it missed measured formation enthalpies by 0.08 eV per atom and volumes by 2% on average. Its competing phases and elements may have used any of our builds. Put on one zero, their energies agreed within 0.13 meV per atom in nine of ten, but about one magnetic run in fifty ended in another state."}, "notes": ["A learned potential took the relaxation's first steps, and DFT finished it. No distortion of lower symmetry was looked for, except any that an order of spins or orbitals brings, so the crystal may be unstable against one.", "The hull is built from a list of measured and predicted phases of these elements, in the same method. Most of those were relaxed by a learned potential and then loosely by DFT, which in a few left the potential's cell as it was.", "In our tests the cohesive energies of 22 transition metals missed by 0.4 eV per atom on average, and a compound carries its elements' errors in proportion.", "The states at the Fermi level are averaged over about 0.1 eV."], "caution": "Some of these results are doubtful; see the notes after them.", "structure": {"cell": {"a": 6.059, "b": 5.827, "c": 6.032, "beta": 105.04}, "sites": [["Ni", "4e", 0.2475, 0.0042, 0.2526], ["As", "4e", 0.1393, 0.1278, 0.8603], ["Se", "4e", 0.3501, 0.625, 0.1536]], "relaxed_in": "r²SCAN", "before_relaxation": {"source": "a calculated one from the Alexandria database", "space_group": "P2_1/c", "cell": {"a": 6.088, "b": 5.856, "c": 6.09, "beta": 104.71}, "sites": [["Ni", "4e", 0.2482, 0.0033, 0.2522], ["As", "4e", 0.1384, 0.1291, 0.8611], ["Se", "4e", 0.3506, 0.6254, 0.1505]]}}, "values": {"formation_energy_eV_per_atom": -0.317, "energy_above_hull_meV_per_atom": 0, "cohesive_energy_eV_per_atom": 3.67, "band_gap_eV": 0.0, "states_at_fermi_level_per_eV_per_atom": 0.53, "unenhanced_sommerfeld_coefficient_mJ_per_K2_per_mol_of_atoms": 1.26, "density_g_per_cm3": 6.87, "volume_Å3_per_atom": 17.14, "magnetic_order": "ferromagnetic", "kind_of_order_is_decided_in_this_method": false, "net_moment_μB_per_formula_unit": 0.17, "dimensions_of_bonding": 3, "is_polar": false, "nearest_neighbours_Å": {"Ni–As": 2.38, "Ni–Se": 2.41}, "neighbours": {"Ni": "3 As (1 at 2.38, 1 at 2.39 and 1 at 2.40 Å) and 3 Se (1 at 2.41, 1 at 2.45 and 1 at 2.46 Å) [NiAs₃Se₃ octahedron, angles 80 to 99°]", "As": "3 Ni (1 at 2.38, 1 at 2.39 and 1 at 2.40 Å) and 1 Se at 2.49 Å", "Se": "3 Ni (1 at 2.41, 1 at 2.45 and 1 at 2.46 Å) and 1 As at 2.49 Å"}, "shortest_distances_of_other_pairs_Å": {"Ni–Ni": 3.68}, "lowest_mixture_of_other_formulas": [{"formula": "NiAs2", "space_group": "Pnnm", "share_of_atoms": 0.5, "formation_energy_eV_per_atom": -0.28, "structure_is_from": "the Materials Project"}, {"formula": "NiSe2", "space_group": "Pa-3", "share_of_atoms": 0.5, "formation_energy_eV_per_atom": -0.325, "structure_is_from": "the Materials Project"}], "energy_above_that_mixture_meV_per_atom": -15}, "measured": ["Measured on NiAsSe (jolliffeite, Pa-3): density 7.1 g/cm³.", "Measured on NiAsSe (jolliffeite, Pa-3): density 7.1 g/cm³ (calculated from X-ray cell).", "Measured on NiAsSe (P213): volume 16.66 Å³/atom (diffraction)."], "notes_on_the_results": {"notes": ["Through its 3 Se, Ni shares an edge with 1 Ni, and corners with 4 Ni (Ni–Se–Ni 121°). That count leaves out As.", "The formation energy is relative to ferromagnetic fcc Ni, black As (not its usual form) and trigonal Se.", "Another structure of this formula, a measured one (COD 9012260) in space group P2_13, lies 3 meV per atom above the crystal, which counts as a tie, and its volume is about 3% smaller.", "The relaxed crystal is itself among the listed phases, one built by analogy with a form of FeAsSe.", "The magnetic order is undecided, since the lowest states are too close to rank with confidence. DFT often gives a metal weak moments that the real one lacks, so this one's may not be real."]}, "run_times": {"relaxation_and_ground_state": ["The learned potential PET-OMat, first guess at the structure, which DFT may not use (12 atoms): 11 s on 4 vCPUs (AMD EPYC).", "r²SCAN single point, 3 runs (12 atoms): from 21 s (144 k-points, light settings) to 35 s (40 k-points, spin-polarised) on 4 vCPUs (Intel Xeon), summing to 79 s.", "r²SCAN single point, 10 runs: from 25 s to 83 s (both of those: 12 atoms, 150 k-points, spin-polarised, light settings) on 16 vCPUs (Intel Xeon), summing to 7.6 min.", "r²SCAN relaxation, 2 runs (12 atoms): 16 s (180 k-points, 5 steps) and 34 s (448 k-points, 4 steps) on 16 vCPUs (Intel Xeon).", "r²SCAN single point with band energies (12 atoms, 448 k-points, bands at 323 k-points, spin-polarised): 77 s on 16 vCPUs (Intel Xeon).", "Together these used 2.7 vCPU-hours."]}}